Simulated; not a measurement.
{"formula": "CsH5P2O6", "space_group": "C2/c", "property": "spin–orbit splittings at the band edges", "method": {"name": "r²SCAN with spin–orbit coupling", "program": "dft", "known_error": "In our tests on 11 semiconductors with no atom heavier than tellurium, r²SCAN's split-off energies were typically 5% under the measured ones (in Carrier and Wei, arXiv:cond-mat/0403409), while its gaps are usually too narrow, and its spin splittings have had only one test against measurement (Sakano et al., arXiv:1205.3005)."}, "notes": ["The bands, and so the gap, were made self-consistent with spin–orbit coupling, with no atom moved.", "The crystal has an inversion, which with time reversal keeps every level twofold, so no band's spins are split.", "Coordinates of k are in the reciprocal axes of the conventional cell.", "The remaining notes are on the crystal's structure and ground state.", "The gap in r²SCAN is typically 20 to 30% too narrow, by our tests."], "structure": {"cell": {"a": 10.235, "b": 12.148, "c": 6.894, "beta": 119.06}, "sites": [["Cs", "4e", 0, 0.182, 0.25], ["H", "4e", 0, 0.9011, 0.25], ["H", "8f", 0.1396, 0.3449, 0.8696], ["H", "8f", 0.1879, 0.4325, 0.404], ["P", "8f", 0.2329, 0.4049, 0.0609], ["O", "8f", 0.1129, 0.0984, 0.9245], ["O", "8f", 0.1712, 0.4742, 0.518], ["O", "8f", 0.225, 0.3587, 0.2572]], "relaxed_in": "r²SCAN", "starting_structure": "a calculated one from the Materials Cloud three-dimensional crystals database, as copied in the data set Massive Atomic Diversity"}, "values": {"r²SCAN_gap_without_the_coupling_eV": 7.14, "r²SCAN_gap_with_the_coupling_eV": 7.14, "valence_top_at": "Γ", "conduction_bottom_at": "near k = (0, 0.42, 0)", "valence_spin_splitting_meV": 0, "valence_spin_splitting_coefficient_α_eV_Å": 0, "conduction_spin_splitting_meV": 0, "conduction_spin_splitting_coefficient_α_eV_Å": 0}, "ground_state": {"method": "r²SCAN", "program": "dft", "energy_above_hull_meV_per_atom": 19, "magnetic_order": "none"}, "notes_on_the_results": {"notes": ["Without the coupling, neither edge is a threefold level that lies clear of the other bands, so no split-off energy is given."]}, "run_times": {"this_property": ["r²SCAN+SOC single point with band energies (28 atoms, 36 k-points, with a search for the band edges over many further k-points): 17 s on 16 vCPUs (AMD EPYC)."]}}